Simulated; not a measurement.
{"formula": "LaZnFeSnO6", "space_group": "Pc", "property": "dielectric response", "method": {"name": "r²SCAN+U (U = 2.5 eV on Fe) finite displacements for the vibrations and the Born charges, by forces and Berry phases, and HSE06 perturbation theory for the electronic permittivity, at 0 K, in its magnetic order", "program": "dft", "known_error": "In our tests of this method on magnetic insulators in which HSE06 gave a value, most of them with a U, the electronic permittivity was typically 5% from the measured one (12 crystals, whose mean errors reached 10%), and the static one typically 7% (15, many measured at room temperature, whose mean errors reached 21%)."}, "notes": ["Perturbation theory here doesn't take r²SCAN with spin, so the electronic permittivity is HSE06's, on the same structure.", "The indices and the reflectance, at normal incidence, hold well below the gap and above the vibrations, and the polarisability is by Clausius and Mossotti's relation. A single permittivity is a mean over directions, and the single index and the reflectance follow from the mean electronic permittivity. The principal indices are listed lowest first, and the birefringence is their spread.", "Tensors have x along a and y in the plane of a and b, and a Born tensor is that of the atom at its site's listed position, with a row for each direction of the field. An element's sites are numbered in the structure's order.", "The listed frequencies are harmonic, at Γ and transverse, with each degenerate set given once. Stability away from Γ wasn't calculated.", "The static permittivity is for a cell that keeps its shape, so it leaves out any part from a piezoelectric strain.", "The values leave out spin–orbit coupling.", "The remaining notes are on the crystal's structure and ground state.", "In our tests on oxides, the gap in r²SCAN with a U missed measured ones by 0.5 eV on average, and was about as often too wide as too narrow.", "r²SCAN+U can choose the wrong magnetic order, or give one to a crystal that really has none."], "structure": {"cell": {"a": 5.435, "b": 5.812, "c": 9.509, "beta": 124.7}, "sites": [["La", "2a", 0, 0.1948, 0], ["Zn", "2a", 0.4967, 0.1426, 0.4953], ["Fe", "2a", 0.7396, 0.2781, 0.2526], ["Sn", "2a", 0.2272, 0.2753, 0.7436], ["O", "2a", 0.0845, 0.0501, 0.3012], ["O", "2a", 0.3831, 0.4354, 0.2058], ["O", "2a", 0.4734, 0.0683, 0.6909], ["O", "2a", 0.5629, 0.2318, 0.0017], ["O", "2a", 0.8482, 0.2219, 0.4964], ["O", "2a", 0.9741, 0.455, 0.7988]], "relaxed_in": "r²SCAN+U (U = 2.5 eV on Fe)", "starting_structure": "a calculated one from the Alexandria database"}, "values": {"static_permittivity": 18.7, "electronic_permittivity": 4.48, "ionic_permittivity": 14.2, "refractive_index": 2.12, "principal_refractive_indices": [2.099, 2.108, 2.145], "birefringence": 0.046, "reflectance_below_the_gap": 0.129, "electronic_polarisability_Å3_per_formula_unit": 15.8, "static_permittivity_tensor": [[19.4, 0, 0.4], [0, 18.2, 0], [0.4, 0, 18.5]], "electronic_permittivity_tensor": [[4.6, 0, 0.03], [0, 4.45, 0], [0.03, 0, 4.41]], "born_charges_e": [{"site": "La", "mean": 4.22, "tensor": [[4.37, 0.41, 0.13], [0.45, 4.06, -0.06], [-0.02, 0.04, 4.21]]}, {"site": "Zn", "mean": 2.17, "tensor": [[2.4, 0.24, -0.04], [0.19, 1.88, -0.01], [-0.01, -0.08, 2.24]]}, {"site": "Fe", "mean": 3.82, "tensor": [[3.91, 0.03, 0.14], [-0.17, 3.81, 0.03], [0.04, 0.09, 3.73]]}, {"site": "Sn", "mean": 4.44, "tensor": [[4.38, 0.25, -0.19], [-0.17, 4.6, 0.11], [0.11, -0.04, 4.34]]}, {"site": "O1", "mean": -2.45, "tensor": [[-2.6, 0.46, 0.11], [0.45, -2.39, 0.28], [0.03, 0.19, -2.35]]}, {"site": "O2", "mean": -2.5, "tensor": [[-2.78, 0.57, -0.48], [0.55, -2.77, -0.34], [-0.48, -0.43, -1.95]]}, {"site": "O3", "mean": -2.35, "tensor": [[-2.48, 0.3, -0.04], [0.32, -2.26, -0.27], [-0.01, -0.16, -2.32]]}, {"site": "O4", "mean": -2.54, "tensor": [[-2.69, -0.02, 0.04], [0.08, -1.77, -0.1], [0.06, -0.08, -3.17]]}, {"site": "O5", "mean": -2.32, "tensor": [[-2.08, -0.05, 0.08], [-0.06, -2.02, 0.05], [0.05, 0.04, -2.85]]}, {"site": "O6", "mean": -2.49, "tensor": [[-2.44, 0.71, 0.24], [0.67, -3.14, 0.56], [0.22, 0.63, -1.88]]}], "infrared_active_frequencies_cm-1": [81, 98, 112, 113, 121, 122, 140, 144, 147, 163, 165, 168, 170, 174, 175, 180, 205, 215, 225, 246, 254, 257, 262, 263, 271, 275, 280, 290, 295, 311, 312, 320, 338, 353, 368, 371, 389, 391, 406, 419, 424, 441, 446, 459, 475, 488, 513, 517, 533, 539, 582, 589, 610, 619, 621, 708, 712], "permittivity_that_each_adds": [0.57, 0.0, 0.0, 0.16, 0.13, 0.23, 0.06, 0.01, 0.45, 0.09, 0.05, 0.08, 0.36, 0.27, 0.64, 0.01, 0.91, 0.25, 1.02, 0.22, 0.56, 0.66, 0.73, 0.06, 1.32, 0.5, 0.07, 0.02, 0.44, 0.31, 1.27, 0.01, 0.1, 0.0, 0.09, 1.07, 0.13, 0.01, 0.07, 0.37, 0.03, 0.04, 0.11, 0.05, 0.0, 0.08, 0.05, 0.05, 0.01, 0.13, 0.03, 0.03, 0.0, 0.17, 0.0, 0.0, 0.11], "other_optical_frequencies_cm-1": [], "highest_polar_longitudinal_frequency_cm-1": 763}, "ground_state": {"method": "r²SCAN+U", "program": "dft", "energy_above_hull_meV_per_atom": 120, "magnetic_order": "antiferromagnetic"}, "notes_on_the_results": {"notes": ["Of the 14.2 that the ions add to the mean permittivity, 1.32 comes from the vibration at 271 cm⁻¹ (kinetic energy 86% O) and 1.27 from that at 312 cm⁻¹ (81% O). The lowest vibration that adds 0.1 or more is at 81 cm⁻¹ (65% La, 16% Sn and 11% O), and adds 0.57. The polar vibrations' mean frequency, weighted by what each adds and taken over inverse squares, is 204 cm⁻¹.", "The lowest optical vibration's kinetic energy is 65% La, 16% Sn and 11% O, and the highest one's 97% O.", "For comparison, the crystal was relaxed again and calculated wholly in PBEsol, with a U of 3.5 eV on Fe. Its volume there is 0.2% smaller. Its gap on the k-mesh is then 2.25 eV. That gives a mean electronic permittivity of 5.53 and a static one of 20.8, with the lowest vibration at 79 cm⁻¹. That relaxation, and any run in PBEsol with phonons or Berry phases, count in this record's times, but not in its values."]}, "run_times": {"this_property": ["r²SCAN+U finite-difference Γ-point phonons with their ground state (40 atoms, 32 k-points, spin-polarised): 48 min on 16 vCPUs (Intel Xeon).", "r²SCAN+U single point with Berry-phase polarisation, 61 runs (40 atoms, 48 k-points, spin-polarised): 48 s to 2.2 min each on 16 vCPUs (Intel Xeon), summing to 72 min.", "HSE06 single point (40 atoms, 12 k-points, spin-polarised): 74 s on 16 vCPUs (Intel Xeon).", "HSE06 DFPT permittivity and Born charges with their ground state (40 atoms, 12 k-points, further k-points of its own for the field's response, spin-polarised): 17 min on 32 vCPUs (Intel Xeon).", "PBEsol+U single point, 2 runs (40 atoms, spin-polarised): 12 s (3×3×3 k-mesh) and 40 s (100 k-points) on 16 vCPUs (Intel Xeon).", "PBEsol+U relaxation (40 atoms, 3×3×3 k-mesh, spin-polarised, 7 steps): 47 s on 16 vCPUs (Intel Xeon).", "PBEsol+U single point with band energies, 3 runs (40 atoms, 100 k-points, spin-polarised): from 49 s (bands at 10 k-points) to 2.5 min (bands at 64 k-points) on 16 vCPUs (Intel Xeon), summing to 5.7 min.", "PBEsol+U DFPT Γ-point phonons, permittivity and Born charges with their ground state (40 atoms, 32 k-points, further k-points of its own for the field's response, spin-polarised): 8.1 min on 16 vCPUs (Intel Xeon).", "Together these used 45 vCPU-hours."]}}